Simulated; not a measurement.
{"formula": "PrRu4P12", "space_group": "Im-3", "property": "the elastic constants, and the bulk, shear and Young's moduli", "method": {"name": "small strains, starting from the crystal as relaxed in rev-vdW-DF2", "program": "VASP 6.6.1", "run_in": "rev-vdW-DF2", "as_run": ["VASP strained the relaxed crystal, in rev-vdW-DF2."], "in_general": "The cell is strained slightly along each independent direction, its atoms are relaxed, and the elastic constants are read from the stresses, in the ground state's own method and magnetic order. The moduli are Hill's means for a dense polycrystal at 0 K. They say how a perfect crystal gives at first, and nothing of when it yields or breaks. Our DFT code, VASP or ABINIT gives the forces and stresses, and our own scripts fit the constants to them. Outside our DFT code they also relax the atoms, and they correct VASP's stress for its cutoff.", "caveats": ["Our PAW files hold the 4f electrons of Pr in the core, as those of a trivalent ion, so its 4f moments and levels are left out unless a method treats that shell by name."]}, "notes": ["VASP strained the relaxed crystal, in rev-vdW-DF2."], "values": {"bulk_modulus_in_GPa": 166, "shear_modulus_in_GPa": 102, "Young's_modulus_in_GPa": 255}, "structure": {"cell": {"a": 8.089}, "sites": [["Pr", "2a", 0, 0, 0], ["Ru", "8c", 0.25, 0.25, 0.25], ["P", "24g", 0, 0.1442, 0.3573]], "relaxed_in": "rev-vdW-DF2", "starting_structure": "a calculated one from the Materials Project"}, "notes_on_the_results": {"notes": ["Elastic constants in GPa (atoms relaxed under strains of about 2%): C₁₁ = 302, C₁₂ = 98.5, C₄₄ = 103.", "A polycrystal, by Hill's mean: bulk modulus 166 GPa, shear modulus 102 GPa, Young's modulus 255 GPa, Poisson's ratio 0.24."]}, "run_times": {"this_calculation": ["The learned potential PET-OMat, finite-difference Hessian to precondition DFT's relaxation, 2 runs (17 atoms): 15 to 16 s each on 4 vCPUs (AMD EPYC).", "VASP, rev-vdW-DF2 relaxation in a fixed cell for the elastic constants, 2 runs (17 atoms, 8×8×8 k-mesh): 13 min (3 steps) and 14 min (4 steps) on 32 vCPUs (AMD EPYC).", "Together these used 14 vCPU-hours."]}}